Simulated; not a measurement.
{"formula": "Ti3NbC2", "space_group": "R-3m", "property": "a calculation that gave no result", "of": {"calculation": "a search for hops corrected by DFT", "settings": {"ion": "Ti", "by": "interstitial", "directions": 1}}, "method": {"name": "a search for hops corrected by DFT, for the crystal as relaxed in r²SCAN", "program": "UPET 0.3.1, and the DFT code"}, "structure": {"cell": {"a": 6.197, "c": 14.549}, "sites": [["Ti", "18h", 0.1658, 0.8342, 0.0784], ["Nb", "6c", 0, 0, 0.2522], ["C", "3a", 0, 0, 0], ["C", "9e", 0.5, 0, 0]], "relaxed_in": "r²SCAN", "starting_structure": "a calculated one from the Alexandria database"}, "ground_state": {"method": "r²SCAN", "program": "dft", "energy_above_hull_meV_per_atom": 79, "magnetic_order": "none"}, "notes_on_the_results": {"notes": ["No barrier is given for interstitial Ti, since one candidate hop's saddle wasn't reached or wasn't sought, and the learned potential's rough energy halfway along it, 1.52 eV in this supercell, leaves open that this hop gives a lower path, once 0.35 eV is allowed for that energy's error. The search ran in the learned potential PET-MAD, in a supercell of 48 atoms that repeats every 8.6 Å, with the crystal's lattice held. The interstitial is neutral, since the crystal is a metal. As the potential relaxes it in this supercell, without DFT, the interstitial can rest in several forms. The lowest turned up only along one of the paths, and is at (0.50, 0.25, 0.34), with 2 C at 2.27 Å, 3 Nb at 2.95 to 3.33 Å, 3 Ti at 2.18 to 2.41 Å and 2 more Ti at 2.70 Å (1 atom of C has moved 3.0 Å). Form A, which is 0.93 eV higher, is a pair of Ti atoms 1.97 Å apart that share one Ti site. Form B, which is 1.00 eV higher, is at (0.21, 0.60, 0.14), with 1 C at 2.20 Å, 2 Nb at 2.99 to 3.14 Å, 3 Ti at 2.13 to 2.27 Å and 3 more Ti at 2.61 to 2.74 Å. Form C, which is 1.14 eV higher, is at (0.14, 0.47, 0.17), with 2 C at 2.48 Å, 2 Nb at 2.89 Å, 2 Ti at 2.07 Å and 2 more Ti at 2.62 Å. Form D, which is 1.26 eV higher, is at (0.29, 0.09, 0.12), with 2 C at 2.25 to 2.30 Å, 2 Nb at 2.36 to 2.55 Å and 2 Ti at 2.02 to 2.32 Å. In r²SCAN, the form that turned up along a path is the lowest, and form A is 1.38 eV higher and form D is 1.41 eV higher. Energies are counted from the interstitial's lowest form, and the potential's values, in the same supercell, are in brackets. Those values, all of the potential's other figures below and the lengths of the hops come from structures that the potential relaxed and DFT didn't. The interstitial's hop calculated in r²SCAN is one from form A to form D, in which 3 atoms move, but not in step, by 2.31, 1.51 and 1.10 Å, with its saddle at 1.41 eV (1.25). The potential's own energies, on structures that it relaxed and DFT didn't, give 1.25 eV in this supercell. Taken as they stand, DFT's give a path along a, or along a like direction in a separate row at 1.41 eV. That figure is at best an upper limit, and doesn't count as a value. As the potential relaxes it, form D has equivalent places 0.6 Å apart, which the search counts as one. No saddle was sought for the step between them, so if the path needs that step, the barrier may be higher. The potential's own figures are also in doubt, since the interstitial's forms shift against each other by 0.29 eV between supercells of 48 and 288 atoms. Within one search, any second potential only recalculates the energies, with no atom moved, and its figures aren't given here."]}, "run_times": {"this_calculation": ["The learned potential PET-MAD, relaxations and nudged elastic bands for an interstitial's hops, then single points of the smaller cell in PET-OMat (49 atoms, at least 21 paths, minima and saddles relaxed again with 289 atoms): 3.8 h on 16 vCPUs (AMD EPYC).", "The learned potential PET-MAD, finite-difference Hessian to precondition DFT's steps, 4 runs (49 atoms): 45 to 46 s each on 4 vCPUs (AMD EPYC), summing to 3.0 min.", "r²SCAN single point, 8 runs (49 atoms, 108 k-points): 66 s to 1.9 min each on 16 vCPUs (AMD EPYC), summing to 12 min.", "Together these used 64 vCPU-hours."]}}